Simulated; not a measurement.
{"formula": "Cs2In2As2O7", "space_group": "Imm2", "property": "effective masses", "method": {"name": "r²SCAN without spin–orbit coupling or phonons, as the bare bands' conductivity masses, averaged over each edge's carriers at 300 K", "program": "The DFT code and BoltzTraP2 26.3.1", "known_error": "We have no test on bands as narrow as its holes', whose masses depend strongly on the functional, and whose real carriers often hop as small polarons, while in our tests the electrons' masses of 12 semiconductors were 8% off HSE06's."}, "notes": ["A carrier's mass is the harmonic mean over directions.", "The distance to the next band is the least at one k-point, among the states within 0.1 eV of the edge.", "Values are capped at 50 mₑ. A heavier mass is only rough, and the interpolation's noise can make it far too light.", "Coordinates of k are in the reciprocal axes of the conventional cell.", "The remaining notes are on the crystal's structure and ground state.", "The gap in r²SCAN is typically 20 to 30% too narrow, by our tests."], "values": {"electron_mass_mₑ": 1.2, "electron_masses_by_direction_mₑ": {"along b": 1.0, "along c": 1.2, "along a": 1.4}, "electron_density_of_states_mass_mₑ": 1.1, "effective_density_of_conduction_states_at_300_K_per_cm3": 2.9e+19, "conduction_bottom_at": "Γ", "distance_to_the_next_conduction_band_eV": 1.08, "hole_mass_mₑ": 5.1, "hole_masses_by_direction_mₑ": {"along b": 1.9, "along a": 17, "along c": "over 50"}, "hole_density_of_states_mass_mₑ": 12, "effective_density_of_valence_states_at_300_K_per_cm3": 1.1e+21, "valence_top_at": "zone-boundary point k = (0.5, 0, 0.5)", "distance_to_the_next_valence_band_eV": 0.07}, "structure": {"cell": {"a": 5.786, "b": 10.687, "c": 9.593}, "sites": [["Cs", "2a", 0, 0, 0], ["Cs", "2b", 0, 0.5, 0.1649], ["In", "4d", 0, 0.1688, 0.3975], ["As", "4d", 0, 0.273, 0.7309], ["O", "2a", 0, 0, 0.3054], ["O", "4d", 0, 0.1486, 0.6101], ["O", "8e", 0.23, 0.2178, 0.8366]], "relaxed_in": "r²SCAN", "starting_structure": "a calculated one, made by putting other elements into a structure from the Materials Project or the Crystallography Open Database and relaxing it with the learned potential PET-OMat"}, "ground_state": {"method": "r²SCAN", "program": "dft", "energy_above_hull_meV_per_atom": 70, "magnetic_order": "none"}, "notes_on_the_results": {"notes": ["Holes, whose edge lies at the zone-boundary point k = (0.5, 0, 0.5): 1.93 mₑ along b, 17.3 along a and 85 along c, with a harmonic mean of 5.11. Their density-of-states mass, with all bands and valleys, is 12.2 mₑ. At the edge's own wavevector, the next band lies 0.26 eV lower. Among the states within 0.1 eV of the edge, that vertical distance falls to about 0.07 eV."]}, "run_times": {"this_property": ["r²SCAN single point with band energies, 2 runs (13 atoms, 32 k-points): 10 s (bands at 1 k-point) and 21 s (bands at 38 k-points) on 4 vCPUs (Intel Xeon).", "r²SCAN single point with band energies, 4 runs (13 atoms, 32 k-points): from 14 s (bands at 320 k-points) to 37 s (bands at 229 k-points) on 16 vCPUs, summing to 97 s.", "BoltzTraP2, band interpolation and Boltzmann transport (13 atoms, 3 bands, 489 irreducible k-points): 3 s on 4 vCPUs (AMD EPYC).", "Together these used 28 vCPU-minutes."]}}